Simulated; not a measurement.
{"formula": "CaAl2Si2O7(OH)2·H2O", "space_group": "Pna2_1", "property": "orbital make-up of the electronic states", "method": {"name": "r²SCAN, with Löwdin's projections of the states", "program": "our DFT code", "known_error": "In our tests on 61 crystals, our DFT code and VASP agreed within 0.05 eV on a centre and 1 point on a share nine times in ten, but another choice of orbitals often changes a share by 10 to 60% of itself, and typically moves a centre by 0.1 eV, or by 0.3 for an early metal's d and 0.7 for a metal's p."}, "notes": ["Our DFT code projects the states on free atoms' orbitals, made orthogonal by Löwdin's method, and our own script averages over energy, so counts and shares are approximate.", "A shell's centre is the mean energy of the middle 80% of its filled states, over all its element's atoms, and its marks are the means around their 10% and 90% points. Its count includes its share of the bonds, so a formally empty shell has one too.", "What a shell has below the lowest energy that is counted, as in the 2s bands of N, O and F, is left out, so its count can be short.", "Energies are from the valence-band top, and states are counted down to −12 eV. A shell may have gaps between its marks, so its centre is a mean and needn't be a level. Weight in a distant band can pull a mark far out, and the centre too.", "The shares of the highest filled and the lowest empty state are means over any states that are degenerate with them. Those within 0.3 eV can differ, since a flatter band nearby can outweigh that state.", "The empty d shell of Ca is projected on for the shares, and not for the counts.", "The d shell of Ca is wide enough to take in part of the neighbours' states, so its weight in the filled states can be too high.", "The remaining notes are on the crystal's structure and ground state.", "The gap in r²SCAN is typically 20 to 30% too narrow, by our tests."], "caution": "Some of these results are doubtful; see the notes after them.", "structure": {"cell": {"a": 13.076, "b": 8.758, "c": 5.866}, "sites": [["Ca", "4a", 0.2483, 0.0812, -0.0249], ["Al", "4a", -0.0018, 0.5031, 0.2441], ["Al", "4a", -0.001, 1.0003, 0.7383], ["H", "4a", 0.0251, 0.7816, 0.4892], ["H", "4a", 0.105, 0.3304, 0.0139], ["H", "4a", 0.1706, 0.8776, 0.4978], ["H", "4a", 0.2229, 0.4447, 0.9224], ["Si", "4a", 0.1316, 0.2292, 0.489], ["Si", "4a", 0.1344, 0.7267, 0.9921], ["O", "4a", 0.0397, 0.3801, 0.9994], ["O", "4a", 0.0501, 0.888, 0.4901], ["O", "4a", 0.0627, 0.3864, 0.4884], ["O", "4a", 0.0656, 0.8839, 0.9846], ["O", "4a", 0.1182, 0.127, 0.2611], ["O", "4a", 0.1139, 0.1292, 0.7168], ["O", "4a", 0.125, 0.6153, 0.7715], ["O", "4a", 0.1166, 0.626, 0.2192], ["O", "4a", 0.2466, 0.861, 0.506], ["O", "4a", 0.2488, 0.2992, 0.4999]], "relaxed_in": "r²SCAN", "starting_structure": "a measured one from the Crystallography Open Database"}, "values": {"filled_shells": {"Al 3p": {"electrons_per_atom": 0.7, "centre_eV": -4.08, "lower_mark_eV": -6.8, "upper_mark_eV": -2.1}, "H 1s": {"electrons_per_atom": 0.4, "centre_eV": -6.46, "lower_mark_eV": -7.7, "upper_mark_eV": -3.8}, "Si 3p": {"electrons_per_atom": 0.9, "centre_eV": -4.3, "lower_mark_eV": -6.5, "upper_mark_eV": -2.0}, "O 2p": {"electrons_per_atom": 5.2, "centre_eV": -2.79, "lower_mark_eV": -6.3, "upper_mark_eV": -0.6}}, "shares_within_0.3_eV_of_the_valence_band_top_percent": {"O 2p": 97, "Ca 3d": 1, "the rest": 2}, "shares_within_0.3_eV_of_the_conduction_band_bottom_percent": {"H 1s": 11, "Ca 3d": 6, "O 2p": 4, "Al 3p": 1, "Si 3p": 1, "the rest": 77}, "shares_of_the_highest_filled_state_percent": {"O 2p": 98, "the rest": 1}, "shares_of_the_lowest_empty_state_percent": {"H 1s": 11, "Ca 3d": 5, "O 2p": 2, "the rest": 81}}, "ground_state": {"method": "r²SCAN", "program": "our DFT code", "energy_above_hull_meV_per_atom": 0, "magnetic_order": "none"}, "notes_on_the_results": {"notes": ["The rest of the states lies in shells that aren't named, such as most elements' outer s, or in no orbital, as between the atoms. At the conduction-band bottom it is so large that the named shells are a poor description. Most metals' empty p shells aren't projected on, so their neighbours' counts and shares take in part of that weight."]}, "run_times": {"this_property": ["Our DFT code, r²SCAN single point with density of states, 2 runs (76 atoms, 45 k-points, 350-point k-mesh for the density of states): 4.7 to 5.1 min each on 16 vCPUs (AMD EPYC).", "Of these, the runs added for the analysis of the shells (methods run: r²SCAN) used 75 vCPU-minutes.", "Of these, the runs added for the analysis of the band edges (methods run: r²SCAN) used 82 vCPU-minutes.", "A calculation may also rest on runs that weren't added for it."]}}